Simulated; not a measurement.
{"formula": "Ba2CeGaS5", "space_group": "Cmc2_1", "property": "Bader charges", "method": {"name": "r²SCAN+rVV10, with Bader's analysis of the density", "program": "our DFT code", "known_error": "In our tests on over 100 crystals, our DFT code's and VASP's mean charges of an element differed by 0.01 e in the median, and by about 0.3 e at most, in perchlorates, where our DFT code's match a calculation with all the electrons."}, "notes": ["Sites are numbered by element in the order of the structure's list, and are given only where an element's atoms differ by 0.05 e or more.", "A Bader charge is not an oxidation state: in a salt it's usually smaller, and in an alloy it also counts how the atoms share the space.", "Our own script averages the atoms' charges, and gives any maximum of the density on a bond between two like atoms of a non-metal or metalloid to those atoms.", "The remaining notes are on the crystal's structure and ground state.", "r²SCAN leaves the 4f electron of trivalent Ce at the Fermi level, which can make an insulator a metal. A partly filled 4f shell has several states in r²SCAN, and a calculation can end in one that is up to 0.1 eV per atom above the lowest.", "Beside the open 4f shell of trivalent Ce, Eu or Yb, the gap in r²SCAN+rVV10 usually opens at the 4f levels, and was 4 to 8 times too narrow in our tests on five oxides.", "r²SCAN+rVV10 can choose the wrong magnetic order, or give one to a crystal that really has none."], "values": {"mean_charges_e": {"Ba": 1.49, "Ce": 1.86, "Ga": 1.23, "S": -1.22}, "charges_of_unlike_sites_e": {"S1": -1.05, "S2": -1.31, "S3": -1.22, "S4": -1.34, "S5": -1.16}, "mean_basin_volumes_Å3": {"Ba": 26.1, "Ce": 20.2, "Ga": 13.1, "S": 31.3}}, "structure": {"cell": {"a": 4.122, "b": 18.055, "c": 13.016}, "sites": [["Ba", "4a", 0, 0.117, 0], ["Ba", "4a", 0, 0.1281, 0.3495], ["Ce", "4a", 0, 0.1978, 0.6537], ["Ga", "4a", 0, 0.4472, 0.2653], ["S", "4a", 0, 0.0329, 0.6726], ["S", "4a", 0, 0.2975, 0.0096], ["S", "4a", 0, 0.3223, 0.3095], ["S", "4a", 0, 0.348, 0.6729], ["S", "4a", 0, 0.495, 0.9154]], "relaxed_in": "r²SCAN+rVV10", "starting_structure": "a calculated one from the Alexandria database"}, "ground_state": {"method": "r²SCAN+rVV10", "program": "our DFT code", "energy_above_hull_meV_per_atom": 27, "magnetic_order": "antiferromagnetic"}, "run_times": {"this_property": ["Our DFT code, r²SCAN+rVV10 single point with Bader charges (36 atoms, 96 k-points, spin-polarised): 25 min on 16 vCPUs (Intel Xeon)."]}}